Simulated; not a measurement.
{"formula": "BaCu2Sn", "space_group": "P6_3/mmc", "property": "optical response and colour of a metal", "method": {"name": "r²SCAN", "program": "dft", "known_error": "In our tests on 21 metals, its reflectance near 633 nm missed the measured one by 4 percentage points in the median, but by 19 to 28 in copper, TiN and AuAl₂, and in an earlier test by 38 in VN."}, "notes": ["The spectrum is that of independent particles, without local fields or spin–orbit coupling. The free electrons' damping isn't calculated, but taken as 0.1 eV. The transitions between bands are smeared by 0.1 eV, and their lifetimes, which would smooth peaks and dips, are left out.", "A reflectance is a flat surface's at normal incidence, and the colour is that of its mirror reflection in daylight. They and ε are means over polarisations. The film is free-standing and has that mean ε, and the sunlight is AM1.5G. The sphere is far smaller than the wavelength, and a value for a range is a mean over photon energy. The dip is the lowest clear local minimum from 390 to 750 nm, and its place is only rough.", "r²SCAN puts the filled d bands of Cu too high, so any transitions from them begin too low, in a true metal by some tenths of an eV.", "The lowest plasmon is taken as the first energy at which ε₁ rises through zero with an ε₂ under 2, or under 5 if that zero is sharp. The strongest peak of energy loss can lie far higher. Over 8 eV ε₁ often grazes zero, so the plasmon can be many eV wide, and another zero could have counted. Its energy hasn't been tested against measurement."], "structure": {"cell": {"a": 4.498, "c": 11.341}, "sites": [["Ba", "2c", "1/3", "2/3", 0.25], ["Cu", "4f", "1/3", "2/3", 0.5315], ["Sn", "2a", 0, 0, 0]], "relaxed_in": "r²SCAN", "starting_structure": "a calculated one from the Alexandria database"}, "values": {"unscreened_plasma_energy_of_free_electrons_eV": 3.99, "least_unscreened_plasma_energy_over_polarisations_eV": 2.65, "polarisation_of_plasmon_and_onset": "across c", "lowest_plasmon_eV": 10.41, "interband_onset_eV": null, "reflectance_percent": {"450 nm": 43, "550 nm": 49, "633 nm": 53, "650 nm": 54}, "permittivity_at_633_nm": {"ε1": -2.6, "ε2": 12}, "dip_in_reflectance": {"wavelength_nm": 390, "reflectance_percent": 36}, "interband_ε2": {"0.5 eV": 23, "0.75 eV": 19, "1 eV": 20, "1.25 eV": 20, "1.5 eV": 17, "2 eV": 12, "3 eV": 6.6, "5 eV": 4.2}, "plasmonic_quality_−ε1/ε2_at_633_nm": 0.22, "colour_CIELAB": {"L*": 76, "a*": -1, "b*": 6, "C*": 6}, "sunlight_absorbed_by_an_opaque_piece_percent": 48, "daylight_through_a_10_nm_film_percent": 37, "width_of_hyperbolic_range_eV": 0.0, "absorption_of_a_small_sphere_in_water_um2_per_um3": {"400 to 700 nm": 24, "700 to 1350 nm": 5.5}, "mean_interband_ε2_from_800_to_2500_nm": 19}, "ground_state": {"method": "r²SCAN", "program": "dft", "energy_above_hull_meV_per_atom": 138, "magnetic_order": "none"}, "notes_on_the_results": {"notes": ["The free electrons' plasma energy is 3.99 eV (4.5 across c and 2.6 along c). The plasmon is given for light polarised across c, where the crystal conducts best. With the transitions between bands, the lowest plasmon lies at 10.41 eV, where that polarisation's ε₁ rises through zero and ε₂, with the free electrons' part, is 0.73.", "Up to 8 eV, the mean ε₂ of the transitions between bands has a local peak of 9.3 at 3.8 eV. For light polarised across c, the ε₂ of the transitions between bands is already over 1 at 0.3 eV, the lowest energy that is looked at, so no onset is given. A clear window, in which it stays under 1 just above the plasmon, is looked for only where the plasmon lies under 5 eV.", "At 633 nm, by axis, ε is −6.9 + 13i across c and 5.9 + 11i along c. Depending on the polarisation, it reflects 60% across c and 38% along c, a contrast of 22 points.", "Between 0.5 and 5 eV, a small sphere of it in water absorbs with its most prominent peak at 4.87 eV, where its cross-section for each volume is 109 μm² per μm³ and ε is −2.2 + 3.9i for the polarisation that absorbs most. The sphere's plasmon needs ε₁ near −3.5 and a small ε₂.", "From 0.74 eV to 3.87 eV, ε₁ is negative for one polarisation and positive for another, and that is the widest of several such stretches. But to count as hyperbolic it has to be larger in size than ε₂ in both, and no such range is 0.05 eV wide. Within that stretch it comes nearest at 1.79 eV, where ε is −9.8 + 16i across c and 7.9 + 13i along c."]}, "run_times": {"this_property": ["r²SCAN single point with independent-particle optics (8 atoms, 400 k-points, 130 bands, k·p interpolation between the k-points): 1.7 min on 4 vCPUs (Intel Xeon)."]}}